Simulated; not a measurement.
{"formula": "NaV(NH3)O3", "space_group": "P6_3", "property": "electric field gradients and quadrupole couplings", "method": {"name": "r²SCAN", "program": "dft", "known_error": "In our tests on 74 crystals, 83 quadrupole couplings of various elements lay typically 10% from the measured ones, and within 25% four times in five, though small ones can be far off."}, "notes": ["The gradients are for atoms at rest. Vzz is the tensor's principal value of largest size. A coupling is the size of eQVzz/h, for the isotope's tabulated quadrupole moment Q (Stone, IAEA, INDC(NDS)-0833, 2021).", "Our tests had no ²H, and no ¹⁴N in a molecule. Where water or a CH₃, NH₃ or NH₄ group turns, a measured coupling is an average, and can be far smaller.", "The remaining notes are on the crystal's structure and ground state.", "In a chromate or an alkali metal's vanadate, the gap in r²SCAN can be too wide, as four were by 15 to 23% in our tests."], "structure": {"cell": {"a": 5.979, "c": 6.181}, "sites": [["Na", "2a", 0, 0, 0], ["V", "2b", "1/3", "2/3", 0.1771], ["O", "6c", 0.1516, 0.3584, 0.251], ["N", "2b", "1/3", "2/3", 0.8503], ["H", "6c", 0.17, 0.6642, 0.7945]], "relaxed_in": "r²SCAN", "starting_structure": "a calculated one from the Open Quantum Materials Database"}, "values": {"sites": {"Na": {"Vzz_1e21_V_per_m2": -0.27, "asymmetry": 0.0, "Vzz_axis": "along c", "isotope": "23Na", "quadrupole_coupling_size_MHz": 0.674, "highest_NQR_line_MHz": 0.337}, "V": {"Vzz_1e21_V_per_m2": 7.73, "asymmetry": 0.0, "isotope": "51V", "quadrupole_coupling_size_MHz": 9.71, "highest_NQR_line_MHz": 2.08}, "O": {"Vzz_1e21_V_per_m2": 3.84, "asymmetry": 0.66, "isotope": "17O", "quadrupole_coupling_size_MHz": 2.38, "highest_NQR_line_MHz": 0.666}, "N": {"Vzz_1e21_V_per_m2": -3.17, "asymmetry": 0.0, "isotope": "14N", "quadrupole_coupling_size_MHz": 1.57, "highest_NQR_line_MHz": 1.18}, "H": {"Vzz_1e21_V_per_m2": 2.91, "asymmetry": 0.06, "isotope": "2H", "quadrupole_coupling_size_MHz": 0.201, "highest_NQR_line_MHz": 0.154}}}, "ground_state": {"method": "r²SCAN", "program": "dft", "energy_above_hull_meV_per_atom": 9, "magnetic_order": "none"}, "run_times": {"this_property": ["r²SCAN single point with electric field gradients (18 atoms, 294 k-points): 26 s on 4 vCPUs (Intel Xeon)."]}}